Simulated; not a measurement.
{"material": "amorphous Ga₄₀In₃₁Hf₂₉ oxide", "nominal_atomic_percent": {"Ga": 15.12, "Hf": 10.96, "In": 11.72, "O": 62.19}, "how_its_cells_were_made": "The learned potential PET-MAD-S 1.6 cooled 6 melts of about 100 atoms (starting temperature 3700 to 4500 K) at 82 to 98 K/ps, with its pressure corrected to DFT's, to 45% of their starting temperature, and then to 300 K in a few ps. VASP, in r²SCAN+rVV10 without spin, then relaxed each glass's atoms and volume at 0 K. Springs kept the hot anions from pairing. So fast a quench leaves more disorder than a real glass has, and the composition may really crystallise or unmix.", "cell": "Number 6 of 6. One cell's values scatter about the glass's.", "atoms_in_the_cell": {"Ga": 14, "Hf": 11, "In": 12, "O": 61}, "structure": {"method": "A learned potential's quench, last relaxed in r²SCAN+rVV10 by our DFT code.", "cubic_cell_side_angstrom": 10.627, "positions_angstrom": {"Ga": [[5.75, 7.84, 9.9], [3.45, 10.2, 10.05], [5.93, 7.26, 2.53], [10.53, 10.07, 8.06], [8.53, 9.36, 2.41], [6.51, 4.84, 7.68], [9.85, 4.75, 7.7], [0.58, 6.8, 5.87], [5.96, 9.26, 5.79], [8.64, 10.26, 5.36], [2.23, 1.85, 8.36], [4.35, 7.4, 7.54], [10.0, 6.65, 1.37], [7.65, 10.21, 8.58]], "Hf": [[0.61, 4.96, 3.52], [5.49, 1.94, 0.53], [8.81, 7.07, 9.41], [5.48, 1.65, 7.78], [5.3, 2.4, 3.83], [7.61, 4.56, 1.98], [0.74, 8.86, 3.24], [1.38, 7.56, 9.12], [3.75, 4.81, 9.34], [3.78, 4.39, 1.94], [0.59, 2.13, 5.67]], "In": [[0.73, 4.04, 0.15], [3.02, 7.46, 1.43], [7.78, 6.56, 5.15], [5.6, 10.09, 2.82], [9.48, 1.96, 2.78], [3.47, 7.43, 4.57], [7.92, 3.0, 5.68], [2.77, 0.65, 2.72], [2.52, 10.17, 6.23], [8.52, 2.42, 9.67], [3.43, 4.4, 5.98], [0.02, 0.29, 0.33]], "O": [[1.81, 0.53, 9.75], [2.25, 8.64, 10.55], [6.31, 10.51, 7.28], [9.83, 3.63, 6.29], [4.14, 8.84, 6.25], [5.13, 7.25, 0.85], [0.94, 10.59, 2.13], [4.0, 6.23, 2.9], [4.74, 3.85, 7.73], [6.91, 7.84, 6.43], [1.48, 9.03, 7.72], [2.93, 5.66, 0.33], [6.93, 4.85, 5.87], [2.25, 3.46, 9.37], [5.74, 4.08, 2.58], [6.78, 1.02, 9.58], [1.81, 5.6, 5.06], [10.17, 8.59, 9.3], [10.26, 2.36, 0.79], [6.29, 1.37, 2.31], [1.73, 4.25, 2.01], [6.94, 8.79, 1.88], [0.74, 0.95, 7.35], [9.48, 9.22, 4.07], [0.13, 6.39, 7.6], [3.82, 2.3, 1.89], [9.83, 6.21, 4.76], [8.88, 0.35, 1.68], [5.96, 2.21, 5.71], [4.47, 8.81, 9.01], [0.38, 3.0, 3.84], [3.69, 3.59, 4.1], [0.15, 6.27, 10.31], [8.95, 9.78, 7.09], [4.8, 3.88, 0.13], [7.4, 8.53, 9.43], [2.8, 8.88, 3.01], [4.31, 10.49, 1.07], [8.23, 5.68, 8.11], [4.32, 1.36, 9.53], [1.01, 6.88, 2.55], [10.04, 3.75, 9.18], [1.42, 8.27, 5.15], [6.99, 10.25, 4.6], [4.31, 0.6, 4.1], [9.26, 1.35, 5.07], [5.34, 8.29, 3.97], [9.94, 8.46, 1.62], [7.31, 3.21, 0.52], [1.95, 3.16, 6.69], [7.25, 3.03, 7.95], [8.2, 6.29, 0.48], [4.35, 6.24, 6.05], [9.34, 0.45, 9.27], [9.72, 4.96, 2.11], [3.56, 1.08, 7.21], [7.32, 6.27, 3.13], [5.51, 6.25, 8.72], [1.52, 0.51, 4.68], [2.86, 6.44, 8.3], [8.06, 3.3, 3.5]]}}, "density": {"method": "The volume that VASP's r²SCAN+rVV10 gave after the learned potential's quench.", "known_error": "It was 4% from the measured density (root mean square) in 45 oxide glasses and dense films.", "g_per_cm3": 7.32}, "thermal_conductivity": {"method": "Calculated by the harmonic theory of Allen and Feldman, in r²SCAN+rVV10 without spin, by our plane-wave PAW DFT code. That relaxed the cell's atoms again at its volume, to 0.003 eV/Å, and found its force constants by perturbation theory, at 500 eV and Γ. They were interpolated to 4×4×4 wavevectors, with the long-ranged forces of the Born charges. A mode's diffusivity sums its couplings to the others by the heat flux, and we gave that sum's delta function a Gaussian's standard deviation of 1.1 meV, which is four spacings of the lower half of the modes. The modes have Bose–Einstein statistics, and the structure is frozen at every temperature. Anharmonicity, the long free paths of sound waves, any electrons' heat and a film's interfaces are left out.", "known_error": "It usually reads low, and it failed its check on films. For about 55 bulk oxide glasses at room temperature, it gave a median 0.8 of the measured value, and 0.65 to 1.1 for eight in ten. About a quarter of those were measured as diffusivities, which we multiplied by our own heat capacities. For 19 oxide and nitride films the median was 0.8 too, but that range was 0.5 to 1.6, and it predicted the changes between one laboratory's films no better than assuming none. In–Zn and In–Ga–Zn oxides read 0.45 to 0.75, and no oxide of Hf or Zr could be checked. Other temperatures are nearly unchecked, and the cold values can be much lower still, as Si₃N₄'s was at 100 K.", "at_300_k_w_per_m_k": 0.841, "along_x_y_and_z_at_300_k_w_per_m_k": [0.879, 0.823, 0.821], "by_temperature_w_per_m_k": {"100 K": 0.453, "150 K": 0.605, "200 K": 0.712, "250 K": 0.788, "300 K": 0.841, "400 K": 0.906, "500 K": 0.942, "600 K": 0.963}}, "dielectric_response": {"method": "Perturbation theory in r²SCAN+rVV10 by our DFT code, on a shifted 2×2×2 mesh, with the ions' part from the harmonic modes at Γ. One soft mode can dominate that part in a cell.", "known_error": "These weren't themselves checked against measurements. In 356 oxide cells both constants were a median 2% above those of a method in VASP, whose static constant erred by about 25% against measured oxides. That one was 1.6 to 1.8 times too high for five of nine films with much La or Zr, and only 0.4 to 0.6 of the four highest measured constants, those of Nb₂O₅, SrTa₂O₆, LaLuO₃ and a bismuth borate.", "electronic_dielectric_constant": 4.15, "static_dielectric_constant": 18.5, "mean_born_charges_e": {"Ga": 3.07, "Hf": 4.93, "In": 3.33, "O": -2.25}}, "run_times": ["r²SCAN+rVV10 relaxation, perturbation theory with a field and Allen–Feldman sums in our DFT code (98 atoms): 687 s on 16 vCPUs (AMD EPYC)."]}